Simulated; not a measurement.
{"formula": "Fe2Ru4GaAl", "space_group": "P4/mmm", "property": "a calculation that gave no result", "of": {"calculation": "magnetocrystalline anisotropy", "settings": {"functional": "r2SCAN", "self-consistent": false}}, "method": {"name": "magnetocrystalline anisotropy, for the crystal as relaxed in r²SCAN", "program": "dft"}, "notes": ["The remaining notes are on the crystal's structure and ground state.", "r²SCAN can give a metal moments that are too large, or that the real one lacks, and can choose the wrong order."], "caution": "The crystal's structure or ground state is in some doubt; see the notes after the results.", "structure": {"cell": {"a": 4.204, "c": 5.948}, "sites": [["Fe", "1a", 0, 0, 0], ["Fe", "1d", 0.5, 0.5, 0.5], ["Ru", "4i", 0, 0.5, 0.249], ["Ga", "1b", 0, 0, 0.5], ["Al", "1c", 0.5, 0.5, 0]], "relaxed_in": "r²SCAN", "starting_structure": "a calculated one from the Open Quantum Materials Database"}, "ground_state": {"method": "r²SCAN", "program": "dft", "energy_above_hull_meV_per_atom": 0, "magnetic_order": "antiferromagnetic"}, "notes_on_the_results": {"notes": ["The anisotropy is not settled, since the spins' response to spin–orbit coupling comes out unstable. An unstable response may be the method's fault, or the calculated collinear order may be no minimum.", "The remaining notes are on the crystal's structure and ground state.", "In its magnetic order, a distortion strains the crystal by up to 0.2%, which is averaged out in the structure that is given."]}, "run_times": {"this_calculation": ["r²SCAN single point with force-theorem magnetic anisotropy, stopped by an error, 3 runs (16 atoms, 225 k-points, spin-polarised): 70 s to 2.6 min each on 16 vCPUs (AMD EPYC), summing to 5.1 min."]}}